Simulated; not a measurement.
{"formula": "SrMn2C2", "space_group": "I4/mmm", "property": "altermagnetism and spin splitting", "method": {"name": "r²SCAN", "program": "dft", "known_error": "Its classing of a given order agreed with a second analysis for all 137 antiferromagnets in our tests, so it is as sure as the calculated order and structure."}, "notes": ["The remaining notes are on the crystal's structure and ground state.", "r²SCAN can give a metal moments that are too large, or that the real one lacks, and can choose the wrong order."], "structure": {"cell": {"a": 3.473, "c": 11.144}, "sites": [["Sr", "2a", 0, 0, 0], ["Mn", "4d", 0, 0.5, 0.25], ["C", "4e", 0, 0, 0.337]], "relaxed_in": "r²SCAN", "starting_structure": "a calculated one from the Alexandria database"}, "values": {"is_altermagnet": false, "largest_spin_moment_within_a_sphere_μB": 1.96}, "ground_state": {"method": "r²SCAN", "program": "dft", "energy_above_hull_meV_per_atom": 46, "magnetic_order": "antiferromagnetic"}, "notes_on_the_results": {"notes": ["In the calculated order, spins are parallel out to 5.49 Å, and opposed in all of the Mn–Mn pairs at 5.57 Å and in all at 6.09 Å. The real crystal's pattern can be another.", "It isn't an altermagnet, since a translation takes one spin's atoms to the other's, which makes the two spins' bands the same at every k-point. None of the orders that were searched is one."]}}